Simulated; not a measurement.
{"pair": "C–As", "atomic_numbers": [6, 33], "series": ["Short-range repulsion between C and another atom", "Short-range repulsion between As and another atom"], "about": "The energy of two neutral atoms as they're pushed together, over that of the separate atoms in the same method. It sets how an ion scatters and slows in plasma etching, sputtering and implantation. Each value is that of the lowest electronic state found with the nuclei at rest. A real collision can be too fast to stay in that state, and can eject electrons, and in a solid the neighbours change the last few eV.", "method": "All-electron calculations in PySCF, spin-unrestricted, with scalar relativity (spin-free X2C), Gaussian nuclei, density fitting and no spin–orbit coupling. The basis is Dyall's uncontracted all-electron triple-zeta one, to which we added even-tempered diffuse functions, and d and f functions in its gaps. It has no counterpoise correction. Of the functionals, r²SCAN is the main one, and only ωB97M-V has a term for dispersion.", "search": "At each distance r²SCAN searched the spins and the numbers of filled σ, π, δ and φ orbitals, in the like double-zeta basis, with real orbitals and the symmetry C2v. It moved one electron at a time, tried the neighbouring distances' configurations and orbitals, and tried opposite spins on the two atoms. The other methods ranked up to twelve of its configurations within 2 eV of its lowest, in that basis. Its own lowest few and each of theirs were then run in the triple-zeta basis, where each method gives its lowest. They all start from r²SCAN's orbitals, so they can miss a state that it puts higher or lacks, as where Hartree–Fock would part the two spins further, or slide into another of the same symmetry. No solution's stability was tested, so one may be a saddle point, and too high. For each free atom, up to eight within 2 eV were run in every method. A d-block atom was also run from every high-spin filling of its s and d orbitals, and of their hybrids. Under about 100 eV, Hartree–Fock then made a like search of its own for the pair, and gives the lower of its two results. MP2 and CCSD(T) weren't run on that search's states.", "correlated_methods": "CCSD(T) is unrestricted MP2 in the triple-zeta basis, plus the difference between CCSD(T) and MP2 in the double-zeta one, without its highest empty orbitals. For the pair it's the lowest over the configurations that are lowest in r²SCAN, ωB97M-V or MP2. A run with an amplitude over 0.6 has broken down, and isn't counted, for the pair or for an atom. CCSD(T) also needs the same Hartree–Fock determinant in both bases. So under 100 eV it isn't given where a jump in the difference between their MP2 correlation energies suggests otherwise, as at about 0.2% of points. MP2 and CCSD(T) correlate the outer 29 of the 39 electrons, and are given only at distances where a gap still lies between those and the rest. In MP2 tests of four heavy pairs that freeze shallow shells, that raised the repulsion by up to 4% at 20 to 110 eV, and by up to 16% at a few eV.", "formulas": "ZBL, Kr–C and Molière aren't calculations of this pair. They're the general screened Coulomb formulas that simulators of sputtering and implantation use, with the last two on Firsov's screening length, as in SDTrimSP's manual (Mutzke et al., report IPP 2019-02).", "numerical_checks": "A sample of 89 pairs was searched again, about twice as widely. Atoms with open d shells are the hardest to search, and there is one such atom in 39 of those pairs, and two in 14. Of the sample's 1845 distances, the second search was over 0.05 eV lower at 5 (at worst by 0.08 eV, for Mg–La at 2.2 Å, or 4% of its energy of 2.11 eV), and the first at 4 (at worst by 0.12 eV, for Br–Zr at 2 Å, or 7.1% of its energy of -1.67 eV). At 24 test geometries of 12 pairs, a much finer grid, exact integrals on the same density, and dropping fewer nearly dependent functions each moved r²SCAN's repulsion by at most 0.004 eV, and at most 0.7%.", "lab_check": "This sort of pair hasn't been checked against measurements, which we have only for pairs of noble gases. Pairs of noble gases missed our check against 26 curves of 14 pairs, which were fitted to the scattering of fast beams between 1954 and 1974, and mostly come from one review (Leonas, Sov. Phys. Usp. 15, 266 (1973)). At the middles of those curves, from 0.4 to 78 eV, r²SCAN's closest approach is off by a mean 5.4% (the mark was 5%, the signed mean is +3.7% and the worst 13%), CCSD(T)'s by 5.4% and the ZBL formula's by 9.7%. In its changes between pairs, of a mean 0.61 Å, r²SCAN is off by 21% (the mark was a third), with the right sign in 219 of the 222 over 0.1 Å.", "free_atoms_in_r²SCAN": {"C": {"spin": 2, "highest_filled_level_eV": -6.57}, "As": {"spin": 3, "highest_filled_level_eV": -6.31}}, "energies_eV": [{"distance_Å": 0.125, "r²SCAN": 9440.6, "LDA": 9433.0, "PBE0": 9439.6, "ωB97M-V": 9441.5, "Hartree–Fock": 9444.3, "MP2": 9441.7, "CCSD(T)": 9441.5, "ZBL": 9504.1, "Kr–C": 9594.9, "Molière": 9184.0}, {"distance_Å": 0.15, "r²SCAN": 6803.4, "LDA": 6796.5, "PBE0": 6802.5, "ωB97M-V": 6804.1, "Hartree–Fock": 6806.0, "MP2": 6803.7, "CCSD(T)": 6803.5, "ZBL": 6911.8, "Kr–C": 6985.4, "Molière": 6696.6}, {"distance_Å": 0.2, "r²SCAN": 3869.2, "LDA": 3863.2, "PBE0": 3868.4, "ωB97M-V": 3869.6, "Hartree–Fock": 3870.5, "MP2": 3868.5, "CCSD(T)": 3868.3, "ZBL": 4015.7, "Kr–C": 4089.4, "Molière": 3942.3}, {"distance_Å": 0.25, "r²SCAN": 2430.9, "LDA": 2424.9, "PBE0": 2430.2, "ωB97M-V": 2431.4, "Hartree–Fock": 2432.6, "MP2": 2430.4, "CCSD(T)": 2430.2, "ZBL": 2531.4, "Kr–C": 2609.3, "Molière": 2547.1}, {"distance_Å": 0.3, "r²SCAN": 1649.6, "LDA": 1643.4, "PBE0": 1649.3, "ωB97M-V": 1650.5, "Hartree–Fock": 1653.4, "MP2": 1650.2, "CCSD(T)": 1650.3, "ZBL": 1685.2, "Kr–C": 1760.4, "Molière": 1753.7}, {"distance_Å": 0.35, "r²SCAN": 1160.0, "LDA": 1154.0, "PBE0": 1160.3, "ωB97M-V": 1161.4, "Hartree–Fock": 1167.0, "MP2": 1161.7, "CCSD(T)": 1162.4, "ZBL": 1167.7, "Kr–C": 1235.1, "Molière": 1263.8}, {"distance_Å": 0.4, "r²SCAN": 813.6, "LDA": 808.7, "PBE0": 813.6, "ωB97M-V": 814.4, "Hartree–Fock": 818.1, "MP2": 814.1, "CCSD(T)": 814.7, "ZBL": 834.9, "Kr–C": 892.3, "Molière": 941.8}, {"distance_Å": 0.45, "r²SCAN": 577.8, "LDA": 573.8, "PBE0": 577.8, "ωB97M-V": 578.4, "Hartree–Fock": 581.4, "MP2": 577.8, "CCSD(T)": 578.4, "ZBL": 612.2, "Kr–C": 659.8, "Molière": 719.6}, {"distance_Å": 0.5, "r²SCAN": 418.7, "LDA": 415.1, "PBE0": 418.8, "ωB97M-V": 419.2, "Hartree–Fock": 421.9, "MP2": 418.5, "CCSD(T)": 419.1, "ZBL": 458.4, "Kr–C": 497.1, "Molière": 560.4}, {"distance_Å": 0.6, "r²SCAN": 233.7, "LDA": 230.6, "PBE0": 233.9, "ωB97M-V": 234.2, "Hartree–Fock": 237.0, "MP2": 233.5, "CCSD(T)": 234.2, "ZBL": 270.1, "Kr–C": 295.4, "Molière": 354.0}, {"distance_Å": 0.7, "r²SCAN": 139.4, "LDA": 136.6, "PBE0": 139.6, "ωB97M-V": 139.8, "Hartree–Fock": 143.0, "MP2": 139.4, "CCSD(T)": 140.0, "ZBL": 167.6, "Kr–C": 184.2, "Molière": 232.1}, {"distance_Å": 0.8, "r²SCAN": 85.95, "LDA": 83.44, "PBE0": 86.11, "ωB97M-V": 86.32, "Hartree–Fock": 89.85, "MP2": 85.96, "CCSD(T)": 86.61, "ZBL": 108.0, "Kr–C": 119.2, "Molière": 156.0}, {"distance_Å": 0.9, "r²SCAN": 52.45, "LDA": 50.16, "PBE0": 52.58, "ωB97M-V": 52.75, "Hartree–Fock": 56.31, "MP2": 52.48, "CCSD(T)": 53.08, "ZBL": 71.68, "Kr–C": 79.44, "Molière": 106.7}, {"distance_Å": 1.0, "r²SCAN": 30.38, "LDA": 28.32, "PBE0": 30.51, "ωB97M-V": 30.66, "Hartree–Fock": 34.07, "MP2": 30.46, "CCSD(T)": 30.99, "ZBL": 48.71, "Kr–C": 54.21, "Molière": 73.97}, {"distance_Å": 1.1, "r²SCAN": 15.93, "LDA": 14.07, "PBE0": 16.05, "ωB97M-V": 16.2, "Hartree–Fock": 19.4, "MP2": 16.04, "CCSD(T)": 16.49, "ZBL": 33.75, "Kr–C": 37.69, "Molière": 51.82}, {"distance_Å": 1.2, "r²SCAN": 6.735, "LDA": 5.052, "PBE0": 6.865, "ωB97M-V": 7.011, "Hartree–Fock": 10.04, "MP2": 6.889, "CCSD(T)": 7.239, "ZBL": 23.78, "Kr–C": 26.6, "Molière": 36.61}, {"distance_Å": 1.3, "r²SCAN": 1.133, "LDA": -0.431, "PBE0": 1.265, "ωB97M-V": 1.414, "Hartree–Fock": 4.322, "MP2": 1.369, "CCSD(T)": 1.585, "ZBL": 17.0, "Kr–C": 19.01, "Molière": 26.05}, {"distance_Å": 1.4, "r²SCAN": -2.084, "LDA": -3.57, "PBE0": -1.946, "ωB97M-V": -1.788, "Hartree–Fock": 1.021, "MP2": -1.636, "CCSD(T)": -1.67, "ZBL": 12.32, "Kr–C": 13.71, "Molière": 18.64}, {"distance_Å": 1.5, "r²SCAN": -3.748, "LDA": -5.189, "PBE0": -3.602, "ωB97M-V": -3.431, "Hartree–Fock": -0.763, "MP2": -2.962, "CCSD(T)": -3.353, "ZBL": 9.036, "Kr–C": 9.973, "Molière": 13.41}], "closest_approach": {"about": "The turning point of a head-on collision with that energy in the centre-of-mass frame, by interpolating each method's energies.", "values": [{"energy_eV": 1, "distance_Å": {"r²SCAN": 1.303, "LDA": 1.268, "PBE0": 1.306, "ωB97M-V": 1.31, "Hartree–Fock": 1.401, "MP2": 1.309, "CCSD(T)": 1.314, "ZBL": 2.328, "Kr–C": 2.273, "Molière": 2.329}, "formulas'_errors_in_%_of_r²SCAN's_distance": {"ZBL": 78.6, "Kr–C": 74.4, "Molière": 78.7}, "of_the_methods_but_Hartree–Fock": {"spread_in_%_of_r²SCAN's_distance": 3.5, "against_ZBL": "all stop the atoms closer together"}}, {"energy_eV": 3, "distance_Å": {"r²SCAN": 1.26, "LDA": 1.232, "PBE0": 1.263, "ωB97M-V": 1.266, "Hartree–Fock": 1.334, "MP2": 1.264, "CCSD(T)": 1.269, "ZBL": 1.888, "Kr–C": 1.895, "Molière": 1.971}, "formulas'_errors_in_%_of_r²SCAN's_distance": {"ZBL": 49.8, "Kr–C": 50.3, "Molière": 56.4}, "of_the_methods_but_Hartree–Fock": {"spread_in_%_of_r²SCAN's_distance": 3.0, "against_ZBL": "all stop the atoms closer together"}}, {"energy_eV": 10, "distance_Å": {"r²SCAN": 1.159, "LDA": 1.139, "PBE0": 1.16, "ωB97M-V": 1.162, "Hartree–Fock": 1.2, "MP2": 1.16, "CCSD(T)": 1.165, "ZBL": 1.467, "Kr–C": 1.499, "Molière": 1.59}, "formulas'_errors_in_%_of_r²SCAN's_distance": {"ZBL": 26.6, "Kr–C": 29.4, "Molière": 37.3}, "of_the_methods_but_Hartree–Fock": {"spread_in_%_of_r²SCAN's_distance": 2.2, "against_ZBL": "all stop the atoms closer together"}}, {"energy_eV": 30, "distance_Å": {"r²SCAN": 1.002, "LDA": 0.991, "PBE0": 1.003, "ωB97M-V": 1.004, "Hartree–Fock": 1.024, "MP2": 1.003, "CCSD(T)": 1.006, "ZBL": 1.133, "Kr–C": 1.165, "Molière": 1.258}, "formulas'_errors_in_%_of_r²SCAN's_distance": {"ZBL": 13.1, "Kr–C": 16.3, "Molière": 25.6}, "of_the_methods_but_Hartree–Fock": {"spread_in_%_of_r²SCAN's_distance": 1.5, "against_ZBL": "all stop the atoms closer together"}}, {"energy_eV": 100, "distance_Å": {"r²SCAN": 0.769, "LDA": 0.763, "PBE0": 0.769, "ωB97M-V": 0.769, "Hartree–Fock": 0.777, "MP2": 0.769, "CCSD(T)": 0.77, "ZBL": 0.818, "Kr–C": 0.842, "Molière": 0.917}, "formulas'_errors_in_%_of_r²SCAN's_distance": {"ZBL": 6.5, "Kr–C": 9.6, "Molière": 19.4}, "of_the_methods_but_Hartree–Fock": {"spread_in_%_of_r²SCAN's_distance": 0.9, "against_ZBL": "all stop the atoms closer together"}}, {"energy_eV": 300, "distance_Å": {"r²SCAN": 0.556, "LDA": 0.554, "PBE0": 0.556, "ωB97M-V": 0.556, "Hartree–Fock": 0.557, "MP2": 0.555, "CCSD(T)": 0.556, "ZBL": 0.579, "Kr–C": 0.597, "Molière": 0.638}, "formulas'_errors_in_%_of_r²SCAN's_distance": {"ZBL": 4.3, "Kr–C": 7.4, "Molière": 14.9}, "of_the_methods_but_Hartree–Fock": {"spread_in_%_of_r²SCAN's_distance": 0.4, "against_ZBL": "all stop the atoms closer together"}}, {"energy_eV": 1000, "distance_Å": {"r²SCAN": 0.3709, "LDA": 0.3701, "PBE0": 0.3709, "ωB97M-V": 0.371, "Hartree–Fock": 0.3717, "MP2": 0.371, "CCSD(T)": 0.3711, "ZBL": 0.3726, "Kr–C": 0.382, "Molière": 0.3894}, "formulas'_errors_in_%_of_r²SCAN's_distance": {"ZBL": 0.5, "Kr–C": 3.0, "Molière": 5.0}, "of_the_methods_but_Hartree–Fock": {"spread_in_%_of_r²SCAN's_distance": 0.3, "against_ZBL": "all stop the atoms closer together"}}, {"energy_eV": 3000, "distance_Å": {"r²SCAN": 0.2262, "LDA": 0.226, "PBE0": 0.2262, "ωB97M-V": 0.2262, "Hartree–Fock": 0.2263, "MP2": 0.2262, "CCSD(T)": 0.2262, "ZBL": 0.2308, "Kr–C": 0.2337, "Molière": 0.2303}, "formulas'_errors_in_%_of_r²SCAN's_distance": {"ZBL": 2.0, "Kr–C": 3.3, "Molière": 1.8}, "of_the_methods_but_Hartree–Fock": {"spread_in_%_of_r²SCAN's_distance": 0.1, "against_ZBL": "all stop the atoms closer together"}}]}, "momentum_transfer_cross_section": {"about": "The classical scattering integral of 1 − cos θ over the impact area, at that energy in the centre-of-mass frame, by our own quadrature. A calculated curve counts only where it's positive, so the pair's attraction is left out. The nuclear stopping is the energy that the moving atom loses to one at rest, integrated over the impact area, and so is that area times half its loss in a head-on collision. It's for the elements' mean masses, and leaves out electronic stopping.", "values": [{"energy_eV": 100, "area_Å²": {"r²SCAN": 2.27, "LDA": 2.24, "PBE0": 2.27, "ωB97M-V": 2.28, "Hartree–Fock": 2.33, "MP2": 2.27, "CCSD(T)": 2.28, "ZBL": 2.6, "Kr–C": 2.76, "Molière": 3.27}, "formulas'_errors_in_%_of_r²SCAN's_area": {"ZBL": 14.4, "Kr–C": 21.4, "Molière": 43.8}, "nuclear_stopping": {"C on As": {"energy_in_the_laboratory_eV": 116, "eV_Å²": {"r²SCAN": 62.8, "ZBL": 71.8}}, "As on C": {"energy_in_the_laboratory_eV": 724, "eV_Å²": {"r²SCAN": 392.0, "ZBL": 448.0}}}}, {"energy_eV": 300, "area_Å²": {"r²SCAN": 1.24, "LDA": 1.23, "PBE0": 1.25, "ωB97M-V": 1.25, "Hartree–Fock": 1.26, "MP2": 1.24, "CCSD(T)": 1.25, "ZBL": 1.36, "Kr–C": 1.44, "Molière": 1.69}, "formulas'_errors_in_%_of_r²SCAN's_area": {"ZBL": 9.2, "Kr–C": 15.9, "Molière": 35.9}, "nuclear_stopping": {"C on As": {"energy_in_the_laboratory_eV": 348, "eV_Å²": {"r²SCAN": 103.0, "ZBL": 113.0}}, "As on C": {"energy_in_the_laboratory_eV": 2171, "eV_Å²": {"r²SCAN": 643.0, "ZBL": 702.0}}}}, {"energy_eV": 1000, "area_Å²": {"r²SCAN": 0.575, "LDA": 0.572, "PBE0": 0.575, "ωB97M-V": 0.575, "Hartree–Fock": 0.577, "MP2": 0.575, "CCSD(T)": 0.575, "ZBL": 0.596, "Kr–C": 0.63, "Molière": 0.687}, "formulas'_errors_in_%_of_r²SCAN's_area": {"ZBL": 3.6, "Kr–C": 9.6, "Molière": 19.6}, "nuclear_stopping": {"C on As": {"energy_in_the_laboratory_eV": 1160, "eV_Å²": {"r²SCAN": 159.0, "ZBL": 165.0}}, "As on C": {"energy_in_the_laboratory_eV": 7238, "eV_Å²": {"r²SCAN": 991.0, "ZBL": 1030.0}}}}, {"energy_eV": 3000, "area_Å²": {"r²SCAN": 0.242, "LDA": 0.241, "PBE0": 0.242, "ωB97M-V": 0.242, "Hartree–Fock": 0.242, "MP2": 0.242, "CCSD(T)": 0.242, "ZBL": 0.247, "Kr–C": 0.257, "Molière": 0.258}, "formulas'_errors_in_%_of_r²SCAN's_area": {"ZBL": 2.2, "Kr–C": 6.2, "Molière": 6.9}, "nuclear_stopping": {"C on As": {"energy_in_the_laboratory_eV": 3481, "eV_Å²": {"r²SCAN": 200.0, "ZBL": 205.0}}, "As on C": {"energy_in_the_laboratory_eV": 21713, "eV_Å²": {"r²SCAN": 1250.0, "ZBL": 1280.0}}}}]}, "electronic_states": {"about": "In r²SCAN. The screening is the energy as a share of the bare nuclei's repulsion. The spin is the excess of electrons with one spin over those with the other, or 2S. Where S² is well over S(S + 1), the determinant mixes several spin states, and its spin needn't be the true ground state's. Other methods' spins are given where their lowest configuration's differs. A dipole is positive if the second atom's end is. The next configuration's energy is over the lowest's, and is given only where one that was run lies within 1 eV. It has to differ in its numbers of σ, π, δ or φ electrons, or of doubly filled orbitals.", "values": [{"distance_Å": 0.125, "screening": 0.414, "electrons": "19 σ, 16 π, 4 δ", "spin": 1, "S²": 0.75, "highest_filled_level_eV": -2.59, "dipole_D": 2.29, "next_configuration_eV": 1.0, "starts_tried": 7}, {"distance_Å": 0.15, "screening": 0.358, "electrons": "19 σ, 16 π, 4 δ", "spin": 1, "S²": 0.75, "highest_filled_level_eV": -2.54, "dipole_D": 1.92, "next_configuration_eV": 0.72, "starts_tried": 8}, {"distance_Å": 0.2, "screening": 0.271, "electrons": "19 σ, 16 π, 4 δ", "spin": 1, "S²": 0.75, "highest_filled_level_eV": -2.52, "dipole_D": 1.07, "next_configuration_eV": 0.31, "starts_tried": 8}, {"distance_Å": 0.25, "screening": 0.213, "electrons": "19 σ, 16 π, 4 δ", "spin": 1, "S²": 0.76, "highest_filled_level_eV": -2.54, "dipole_D": 0.63, "next_configuration_eV": 0.09, "starts_tried": 8}, {"distance_Å": 0.3, "screening": 0.174, "electrons": "19 σ, 16 π, 4 δ", "spin": 1, "S²": 0.76, "highest_filled_level_eV": -2.54, "dipole_D": 0.35, "next_configuration_eV": 0.0, "starts_tried": 9}, {"distance_Å": 0.35, "screening": 0.142, "electrons": "19 σ, 16 π, 4 δ", "spin": 1, "S²": 0.75, "highest_filled_level_eV": -2.01, "dipole_D": -3.07, "next_configuration_eV": 0.34, "starts_tried": 8}, {"distance_Å": 0.4, "screening": 0.114, "electrons": "19 σ, 16 π, 4 δ", "spin": 1, "S²": 0.75, "highest_filled_level_eV": -2.16, "dipole_D": 3.51, "next_configuration_eV": 0.75, "starts_tried": 8}, {"distance_Å": 0.45, "screening": 0.0912, "electrons": "19 σ, 16 π, 4 δ", "spin": 1, "S²": 0.75, "highest_filled_level_eV": -2.18, "dipole_D": 3.72, "next_configuration_eV": 0.73, "starts_tried": 8}, {"distance_Å": 0.5, "screening": 0.0734, "electrons": "19 σ, 16 π, 4 δ", "spin": 1, "S²": 0.75, "highest_filled_level_eV": -2.19, "dipole_D": 3.19, "next_configuration_eV": 0.53, "starts_tried": 8}, {"distance_Å": 0.6, "screening": 0.0492, "electrons": "19 σ, 16 π, 4 δ", "spin": 1, "S²": 0.75, "highest_filled_level_eV": -2.1, "dipole_D": -0.13, "next_configuration_eV": 0.19, "starts_tried": 8}, {"distance_Å": 0.7, "screening": 0.0342, "electrons": "19 σ, 16 π, 4 δ", "spin": 1, "S²": 0.75, "highest_filled_level_eV": -2.06, "dipole_D": -0.75, "next_configuration_eV": 0.35, "starts_tried": 8}, {"distance_Å": 0.8, "screening": 0.0241, "electrons": "19 σ, 16 π, 4 δ", "spin": 1, "S²": 0.75, "highest_filled_level_eV": -2.55, "dipole_D": 0.22, "starts_tried": 6}, {"distance_Å": 0.9, "screening": 0.0166, "electrons": "19 σ, 16 π, 4 δ", "spin": 1, "S²": 0.76, "highest_filled_level_eV": -3.8, "dipole_D": 0.9, "starts_tried": 6}, {"distance_Å": 1.0, "screening": 0.0107, "electrons": "19 σ, 16 π, 4 δ", "spin": 1, "S²": 0.76, "highest_filled_level_eV": -5.23, "dipole_D": 0.96, "starts_tried": 5}, {"distance_Å": 1.1, "screening": 0.00614, "electrons": "19 σ, 16 π, 4 δ", "spin": 1, "S²": 0.76, "highest_filled_level_eV": -6.31, "dipole_D": 0.92, "starts_tried": 5}, {"distance_Å": 1.2, "screening": 0.00283, "electrons": "19 σ, 16 π, 4 δ", "spin": 1, "S²": 0.76, "highest_filled_level_eV": -7.0, "dipole_D": 0.93, "starts_tried": 6}, {"distance_Å": 1.3, "screening": 0.000516, "electrons": "19 σ, 16 π, 4 δ", "spin": 1, "S²": 0.76, "highest_filled_level_eV": -7.46, "dipole_D": 0.99, "starts_tried": 6}, {"distance_Å": 1.4, "screening": -0.00102, "electrons": "19 σ, 16 π, 4 δ", "spin": 1, "S²": 0.77, "highest_filled_level_eV": -7.77, "dipole_D": 1.08, "starts_tried": 8}, {"distance_Å": 1.5, "screening": -0.00197, "electrons": "19 σ, 16 π, 4 δ", "spin": 1, "S²": 0.78, "highest_filled_level_eV": -7.43, "dipole_D": 1.18, "starts_tried": 8}]}, "convergence_with_the_basis": [{"distance_Å": 0.25, "r²SCAN_eV": {"double_zeta": 2446.7, "triple_zeta": 2430.9, "quadruple_zeta": 2430.1}, "triple_over_quadruple_in_%": 0.0}, {"distance_Å": 0.6, "r²SCAN_eV": {"double_zeta": 235.9, "triple_zeta": 233.7, "quadruple_zeta": 233.5}, "triple_over_quadruple_in_%": 0.1}, {"distance_Å": 1.0, "r²SCAN_eV": {"double_zeta": 30.82, "triple_zeta": 30.38, "quadruple_zeta": 30.28}, "triple_over_quadruple_in_%": 0.3}, {"distance_Å": 1.2, "r²SCAN_eV": {"double_zeta": 6.951, "triple_zeta": 6.735, "quadruple_zeta": 6.695}, "triple_over_quadruple_in_%": 0.6}], "against_VASP": {"about": "How close VASP's PAW files can come. These are other runs than those above: r²SCAN without spin and with Fermi smearing of 0.3 eV, for the pair and its atoms, so that both codes treat spin and occupations alike. The values are free energies. VASP had its PBE-made files, a cubic box of 11 Å and the stated cutoff. Its error is against PySCF with all electrons, and includes those of its frozen cores, its overlapping spheres, its cutoff and its box, and that of PySCF's basis. The box's reached 3.5% in tests with Cs, at 3 eV. VASP's error is given as a percentage only where the all-electron repulsion is over 3 eV. A null is a run that didn't converge or finish, as VASP's may not where its spheres overlap far.", "values": [{"distance_Å": 0.7, "all_electrons_eV": 137.1, "VASP_eV": {"C and As at 400 eV": 118.3, "C and As_d at 400 eV": 176.3, "C_h_GW and As_sv_GW at 900 eV": 138.5}, "error_in_%": {"C and As at 400 eV": -13.7, "C and As_d at 400 eV": 28.6, "C_h_GW and As_sv_GW at 900 eV": 1.0}}, {"distance_Å": 0.8, "all_electrons_eV": 83.88, "VASP_eV": {"C and As at 400 eV": 77.65, "C and As_d at 400 eV": 101.7, "C_h_GW and As_sv_GW at 900 eV": 83.03}, "error_in_%": {"C and As at 400 eV": -7.4, "C and As_d at 400 eV": 21.3, "C_h_GW and As_sv_GW at 900 eV": -1.0}}, {"distance_Å": 0.9, "all_electrons_eV": 50.49, "VASP_eV": {"C and As at 400 eV": 48.89, "C and As_d at 400 eV": 57.33, "C_h_GW and As_sv_GW at 900 eV": 50.05}, "error_in_%": {"C and As at 400 eV": -3.2, "C and As_d at 400 eV": 13.5, "C_h_GW and As_sv_GW at 900 eV": -0.9}}, {"distance_Å": 1.0, "all_electrons_eV": 28.54, "VASP_eV": {"C and As at 400 eV": 28.62, "C and As_d at 400 eV": 30.78, "C_h_GW and As_sv_GW at 900 eV": 28.49}, "error_in_%": {"C and As at 400 eV": 0.3, "C and As_d at 400 eV": 7.8, "C_h_GW and As_sv_GW at 900 eV": -0.2}}, {"distance_Å": 1.1, "all_electrons_eV": 14.17, "VASP_eV": {"C and As at 400 eV": 14.67, "C and As_d at 400 eV": 14.75, "C_h_GW and As_sv_GW at 900 eV": 14.19}, "error_in_%": {"C and As at 400 eV": 3.5, "C and As_d at 400 eV": 4.1, "C_h_GW and As_sv_GW at 900 eV": 0.2}}, {"distance_Å": 1.2, "all_electrons_eV": 5.029, "VASP_eV": {"C and As at 400 eV": 5.481, "C and As_d at 400 eV": 5.113, "C_h_GW and As_sv_GW at 900 eV": 5.034}, "error_in_%": {"C and As at 400 eV": 9.0, "C and As_d at 400 eV": 1.7, "C_h_GW and As_sv_GW at 900 eV": 0.1}}, {"distance_Å": 1.3, "all_electrons_eV": -0.555, "VASP_eV": {"C and As at 400 eV": -0.25, "C and As_d at 400 eV": -0.577, "C_h_GW and As_sv_GW at 900 eV": -0.559}}, {"distance_Å": 1.4, "all_electrons_eV": -3.782, "VASP_eV": {"C and As at 400 eV": -3.6, "C and As_d at 400 eV": -3.808, "C_h_GW and As_sv_GW at 900 eV": -3.784}}, {"distance_Å": 1.5, "all_electrons_eV": -5.497, "VASP_eV": {"C and As at 400 eV": -5.401, "C and As_d at 400 eV": -5.513, "C_h_GW and As_sv_GW at 900 eV": -5.496}}, {"distance_Å": 1.6, "all_electrons_eV": -6.281, "VASP_eV": {"C and As at 400 eV": -6.239, "C and As_d at 400 eV": -6.283, "C_h_GW and As_sv_GW at 900 eV": -6.276}}, {"distance_Å": 1.8, "all_electrons_eV": -6.39, "VASP_eV": {"C and As at 400 eV": -6.391, "C and As_d at 400 eV": -6.383, "C_h_GW and As_sv_GW at 900 eV": -6.386}}]}, "run_times": ["a free atom's levels in PySCF, in r²SCAN and then Hartree–Fock, to choose its frozen core, 2 runs (1 atoms): 2 to 3 s each on 16 vCPUs (AMD EPYC, Intel Xeon).", "all-electron runs of a free atom in PySCF: a search of its configurations in r²SCAN, and then LDA, PBE0, ωB97M-V, Hartree–Fock, MP2 and CCSD(T), 2 runs (1 atoms): 6 to 35 s each on 16 vCPUs (AMD EPYC).", "all-electron runs of the pair at each distance in PySCF: a search of its configurations in r²SCAN, and then LDA, PBE0, ωB97M-V, Hartree–Fock, MP2 and CCSD(T) (2 atoms): 2,367 s on 16 vCPUs (AMD EPYC).", "a search of the pair's configurations, in all-electron Hartree–Fock in PySCF (2 atoms): 88 s on 16 vCPUs (AMD EPYC).", "all-electron r²SCAN single points without spin in PySCF, of the pair and its atoms (2 atoms): 26 s on 16 vCPUs (AMD EPYC)."]}